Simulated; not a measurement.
{"formula": "ScTiCu4GaAl", "space_group": "P4/mmm", "property": "Bader charges", "method": {"name": "r²SCAN, with Bader's analysis of the density", "program": "our DFT code", "known_error": "In our tests on over 100 crystals, our DFT code's and VASP's mean charges of an element differed by 0.01 e in the median, and by about 0.3 e at most, in perchlorates, where our DFT code's match a calculation with all the electrons."}, "notes": ["A Bader charge is not an oxidation state: in a salt it's usually smaller, and in an alloy it also counts how the atoms share the space.", "Our own script averages the atoms' charges, and gives any maximum of the density on a bond between two like atoms of a non-metal or metalloid to those atoms.", "Electrons between the atoms, as in an electride, count as an atom's unless the density has a maximum there."], "values": {"mean_charges_e": {"Sc": 1.49, "Ti": 1.36, "Cu": -0.97, "Ga": -0.26, "Al": 1.29}, "mean_basin_volumes_Å3": {"Sc": 10.3, "Ti": 10.1, "Cu": 16.3, "Ga": 16.4, "Al": 8.9}}, "structure": {"cell": {"a": 4.268, "c": 6.097}, "sites": [["Sc", "1a", 0, 0, 0], ["Ti", "1d", 0.5, 0.5, 0.5], ["Cu", "4i", 0, 0.5, 0.2637], ["Ga", "1c", 0.5, 0.5, 0], ["Al", "1b", 0, 0, 0.5]], "relaxed_in": "r²SCAN", "starting_structure": "a calculated one from the Open Quantum Materials Database"}, "ground_state": {"method": "r²SCAN", "program": "our DFT code", "energy_above_hull_meV_per_atom": 7, "magnetic_order": "none"}, "run_times": {"this_property": ["Our DFT code, r²SCAN single point with Bader charges (8 atoms, 768 k-points): 41 s on 4 vCPUs (Intel Xeon)."]}}